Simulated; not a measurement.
{"formula": "Ca4PdPt3", "space_group": "P4/mmm", "property": "optical response and colour of a metal", "method": {"name": "r²SCAN", "program": "dft", "known_error": "In our tests on 21 metals, its reflectance near 633 nm missed the measured one by 4 percentage points in the median, but by 19 to 28 in copper, TiN and AuAl₂, and in an earlier test by 38 in VN."}, "notes": ["The spectrum is that of independent particles, without local fields or spin–orbit coupling. The free electrons' damping isn't calculated, but taken as 0.1 eV. The transitions between bands are smeared by 0.1 eV, and their lifetimes, which would smooth peaks and dips, are left out.", "A reflectance is a flat surface's at normal incidence, and the colour is that of its mirror reflection in daylight. They and ε are means over polarisations. The film is free-standing and has that mean ε, and the sunlight is AM1.5G. The sphere is far smaller than the wavelength, and a value for a range is a mean over photon energy.", "The lowest plasmon is taken as the first energy at which ε₁ rises through zero with an ε₂ under 2, or under 5 if that zero is sharp. The strongest peak of energy loss can lie far higher. Over 8 eV ε₁ often grazes zero, so the plasmon can be many eV wide, and another zero could have counted. Its energy hasn't been tested against measurement."], "structure": {"cell": {"a": 4.912, "c": 6.939}, "sites": [["Ca", "4i", 0, 0.5, 0.2533], ["Pd", "1a", 0, 0, 0], ["Pt", "1b", 0, 0, 0.5], ["Pt", "1c", 0.5, 0.5, 0], ["Pt", "1d", 0.5, 0.5, 0.5]], "relaxed_in": "r²SCAN", "starting_structure": "a calculated one from the Alexandria database"}, "values": {"unscreened_plasma_energy_of_free_electrons_eV": 3.07, "least_unscreened_plasma_energy_over_polarisations_eV": 2.78, "polarisation_of_plasmon_and_onset": "across c", "lowest_plasmon_eV": 10.42, "interband_onset_eV": null, "reflectance_percent": {"450 nm": 59, "550 nm": 70, "633 nm": 75, "650 nm": 75}, "permittivity_at_633_nm": {"ε1": -16, "ε2": 13}, "interband_ε2": {"0.5 eV": 63, "0.75 eV": 49, "1 eV": 55, "1.25 eV": 53, "1.5 eV": 30, "2 eV": 12, "3 eV": 4.9, "5 eV": 3.8}, "plasmonic_quality_−ε1/ε2_at_633_nm": 1.2, "colour_CIELAB": {"L*": 87, "a*": 1, "b*": 10, "C*": 10}, "sunlight_absorbed_by_an_opaque_piece_percent": 31, "daylight_through_a_10_nm_film_percent": 37, "width_of_hyperbolic_range_eV": 0.0, "absorption_of_a_small_sphere_in_water_um2_per_um3": {"400 to 700 nm": 31, "700 to 1350 nm": 3.2}, "mean_interband_ε2_from_800_to_2500_nm": 50}, "ground_state": {"method": "r²SCAN", "program": "dft", "energy_above_hull_meV_per_atom": 34, "magnetic_order": "none"}, "notes_on_the_results": {"notes": ["The free electrons' plasma energy is 3.07 eV (3.2 across c and 2.8 along c). The plasmon is given for light polarised across c, where the crystal conducts best. That polarisation's ε₁ first rises through zero at 0.63 eV, but with an ε₂ of 59 that is too damped to count as a plasmon. The lowest zero that is sharp, or has little loss, is the plasmon at 10.42 eV.", "Up to 8 eV, the mean ε₂ of the transitions between bands has local peaks of 65 at 1.1 eV and 7.6 at 5.7 eV. For light polarised across c, the ε₂ of the transitions between bands is already over 1 at 0.3 eV, the lowest energy that is looked at, so no onset is given. A clear window, in which it stays under 1 just above the plasmon, is looked for only where the plasmon lies under 5 eV.", "Between 0.5 and 5 eV, a small sphere of it in water absorbs with its most prominent peak at 3.24 eV, where its cross-section for each volume is 79 μm² per μm³ and ε is −2.4 + 4.1i. The sphere's plasmon needs ε₁ near −3.5 and a small ε₂.", "From 0.64 eV to 0.71 eV, ε₁ is negative for one polarisation and positive for another. But to count as hyperbolic it has to be larger in size than ε₂ in both, and no such range is 0.05 eV wide. Within that stretch it comes nearest at 0.69 eV, where ε is 1.6 + 56i across c and −2.1 + 47i along c."]}, "run_times": {"this_property": ["r²SCAN single point with independent-particle optics (8 atoms, 392 k-points, 196-point k-mesh for the optics, 146 bands, k·p interpolation between the k-points): 59 s on 4 vCPUs (AMD EPYC)."]}}